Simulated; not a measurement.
{"formula": "Na2CaZrSi2O7F2", "space_group": "P2_1/c", "property": "point defect", "of": {"defect": "Si vacancy", "site": ["Si", "4e", 0.3457, 0.6203, 0.8345]}, "method": {"name": "HSE06 supercell at one k-point, with the atoms held where r²SCAN left them after a search in PBEsol, and corrected for its size", "program": "VASP 6.6.1, with our DFT code for the band gap and the permittivities, and pydefect 0.10.1 for the correction"}, "notes": ["The remaining notes are on the crystal's structure and ground state.", "The gap in r²SCAN is typically 20 to 30% too narrow, by our tests."], "caution": "Some of these results are doubtful; see the notes after them.", "structure": {"cell": {"a": 7.276, "b": 10.495, "c": 10.018, "beta": 89.93}, "sites": [["Na", "4e", 0.1139, 0.0743, 0.1182], ["Na", "4e", 0.3721, 0.5648, 0.3781], ["Ca", "4e", 0.1278, 0.7017, 0.1076], ["Zr", "4e", 0.3735, 0.197, 0.3892], ["Si", "4e", 0.097, 0.1193, 0.6697], ["Si", "4e", 0.3457, 0.6203, 0.8345], ["O", "4e", 0.1253, 0.6507, 0.8382], ["O", "4e", 0.1343, 0.5194, 0.226], ["O", "4e", 0.1625, 0.143, 0.5156], ["O", "4e", 0.1666, 0.2363, 0.7648], ["O", "4e", 0.381, 0.0245, 0.2861], ["O", "4e", 0.4126, 0.6464, 0.9859], ["O", "4e", 0.4221, 0.7285, 0.7333], ["F", "4e", 0.1331, 0.611, 0.5168], ["F", "4e", 0.3742, 0.1267, 0.9879]], "relaxed_in": "r²SCAN", "starting_structure": "a measured one from the Crystallography Open Database"}, "values": {"stable_charges": null, "transition_levels": null}, "ground_state": {"method": "r²SCAN", "program": "our DFT code", "energy_above_hull_meV_per_atom": 0, "magnetic_order": "none"}, "notes_on_the_results": {"notes": ["Charges from +4 to −4 were calculated, in a supercell of 120 atoms whose images lie 12.4 Å apart. There, at one mean-value k-point, away from Γ, VASP relaxed 77 defect structures with PBEsol, and then, with r²SCAN, the best at each charge that the defect held. A relaxation stops, often at its first step in the second functional, once it is predicted to gain under 4 meV more in the first or 8 meV in the second, and that gain is counted. One that runs out of steps may have up to 50 meV left. The size correction (after Kumagai and Oba) uses a static permittivity of 7.4 to 13.1 by axis. Of two sites it is on the one that is lowest at a charge of −4, by 1.77 eV in PBEsol. Its other charges were started only there, and on another site its levels may differ.", "VASP then ran HSE06 on nine of the defect's structures and on the perfect cell, with the atoms held. Those are the states that were stable in r²SCAN or might become so, and the hybrid hasn't tested any other charge. The valence-band top is the perfect cell's highest level, moved by r²SCAN's step from its k-point to the true top, and the gap of 6.7 eV is HSE06's by our DFT code.", "Its levels in HSE06 aren't settled, since not every run finished soundly.", "Counting from the valence-band top, the study from r²SCAN's energies, in the same gap, has (+3/+2) at 0.69 eV; (+2/+1) at 1.14 eV; (+1/0) at 2.17 eV; (0/−2) at 2.77 eV; (−2/−4) at 3.50 eV.", "These further numbers aren't settled. By HSE06's own states, at +3, +2, +1, 0, −1, −2, −3 and −4, (+3/+2) lies 0.39 eV above the valence-band top, (+2/+1) lies 1.32 eV above the valence-band top, (+1/0) lies 2.12 eV above the valence-band top, (0/−2) lies 2.88 eV above the valence-band top and (−2/−4) lies 3.16 eV below the conduction-band bottom."], "on_the_method": {"known_error": "This sort of defect wasn't checked systematically, but donors' levels deeper than 0.1 eV were 0.3 eV from measured ones on average, and anion vacancies' 0.5 eV."}}, "run_times": {"this_property": ["Our DFT code, r²SCAN single point (60 atoms, 16 k-points): 8 s on 16 vCPUs (AMD EPYC).", "Our DFT code, HSE06 single point with band energies (60 atoms, 12 k-points, bands at 3 k-points): 5.2 min on 32 vCPUs (Intel Xeon).", "Our DFT code, r²SCAN single point with band energies (60 atoms, 36 k-points, bands at 4 k-points): 39 s on 16 vCPUs (Intel Xeon).", "Our DFT code, r²SCAN DFPT Γ-point phonons, permittivity and Born charges with their ground state (60 atoms, 16 k-points, further k-points of its own for the field's response): 7.2 min on 16 vCPUs (Intel Xeon).", "pydefect, finite-size charge corrections, 76 runs: 1 to 4 s each on 4 vCPUs, summing to 3.2 min.", "Its runs, timed or not, include those on the perfect crystal, and the semilocal search for the defect's structures."]}}